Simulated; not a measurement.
{"formula": "Hf2Ir2BiSb", "space_group": "Pm", "property": "effective masses", "method": {"name": "r²SCAN without spin–orbit coupling or phonons, as the bare bands' conductivity masses, averaged over each edge's carriers at 300 K", "program": "The DFT code and BoltzTraP2 26.3.1", "known_error": "In our tests against HSE06 with spin–orbit coupling, r²SCAN's mean masses were 8% off for the electrons of 12 semiconductors and 13% off for the holes of nine, which were mostly too light."}, "notes": ["A carrier's mass is the harmonic mean over directions.", "The distance to the next band is the least at one k-point, among the states within 0.1 eV of the edge.", "A density-of-states mass gives the effective density of states at 300 K, and can lie under the conductivity mass where a band isn't parabolic.", "Spin–orbit coupling on its heavy atoms can change the masses markedly.", "The remaining notes are on the crystal's structure and ground state.", "The ground state's band edges weren't searched for again with spin–orbit coupling, so its gap with that may be too wide. The ground state's two gaps alone don't show whether spin–orbit coupling has inverted the bands.", "Without spin–orbit coupling, the gap in r²SCAN of a compound of Pb, Bi or Po can be far wider than the real one, as it is in PbTe and Bi₂Te₃.", "With spin–orbit coupling a gap in r²SCAN is usually too narrow, unless the bands are inverted, so it needn't be nearer the real one than the gap without."], "caution": "Some of these results are doubtful; see the notes after them.", "values": {"electron_mass_mₑ": 0.12, "electron_masses_by_direction_mₑ": {"along b": 0.11, "across that direction": 0.12}, "electron_density_of_states_mass_mₑ": 0.1, "effective_density_of_conduction_states_at_300_K_per_cm3": 8e+17, "conduction_bottom_at": "Γ", "distance_to_the_next_conduction_band_eV": 1.07, "hole_mass_mₑ": 0.49, "hole_masses_by_direction_mₑ": {"along b": 0.43, "at 15° from the normal to the bc plane": 0.49, "at 15° from c": 0.59}, "hole_density_of_states_mass_mₑ": 1.4, "effective_density_of_valence_states_at_300_K_per_cm3": 4.3e+19, "valence_top_at": "Γ", "distance_to_the_next_valence_band_eV": 0.0}, "structure": {"cell": {"a": 11.012, "b": 4.493, "c": 11.021, "beta": 109.49}, "sites": [["Hf", "1a", 0, 0, 0], ["Hf", "1a", 0.2467, 0, 0.7486], ["Hf", "1a", 0.4979, 0, 0.4952], ["Hf", "1a", 0.7467, 0, 0.2477], ["Hf", "1b", 0.1219, 0.5, 0.3691], ["Hf", "1b", 0.3712, 0.5, 0.1248], ["Hf", "1b", 0.6245, 0.5, 0.8744], ["Hf", "1b", 0.8738, 0.5, 0.6226], ["Ir", "1a", 0.0027, 0, 0.7524], ["Ir", "1a", 0.2468, 0, 0.4911], ["Ir", "1a", 0.4964, 0, 0.2516], ["Ir", "1a", 0.752, 0, 0.002], ["Ir", "1b", 0.1232, 0.5, 0.1231], ["Ir", "1b", 0.3686, 0.5, 0.8737], ["Ir", "1b", 0.6245, 0.5, 0.6189], ["Ir", "1b", 0.8678, 0.5, 0.3682], ["Bi", "1a", 0.4978, 0, 0.999], ["Bi", "1a", 0.749, 0, 0.7486], ["Bi", "1a", 0.9976, 0, 0.4972], ["Bi", "1b", 0.3729, 0.5, 0.6225], ["Sb", "1a", 0.2474, 0, 0.2468], ["Sb", "1b", 0.1227, 0.5, 0.874], ["Sb", "1b", 0.6223, 0.5, 0.372], ["Sb", "1b", 0.8733, 0.5, 0.1231]], "relaxed_in": "r²SCAN", "starting_structure": "a calculated one from the Open Quantum Materials Database"}, "ground_state": {"method": "r²SCAN", "program": "dft", "energy_above_hull_meV_per_atom": 0, "magnetic_order": "none"}, "notes_on_the_results": {"notes": ["Spin–orbit coupling may invert these bands, which would make these masses false."]}, "run_times": {"this_property": ["r²SCAN single point with band energies, 6 runs (24 atoms, 48 k-points): from 81 s (bands at 39 k-points) to 8.7 min (bands at 320 k-points) on 16 vCPUs, summing to 25 min.", "BoltzTraP2, band interpolation and Boltzmann transport (24 atoms, 8 bands, 756 irreducible k-points): 24 s on 4 vCPUs (AMD EPYC).", "Together these used 6.6 vCPU-hours."]}}